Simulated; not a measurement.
{"material": "amorphous SiO₂/largely crystalline HfO₂ with an oxide layer of 75% Pb and 25% Sc", "family": "dipole layers between amorphous silica and largely crystalline hafnia", "design": {"dopant": "Sc", "codopant": "Pb", "share": 75}, "added_cations_1e14_per_cm2": {"Pb": 5.44, "Sc": 1.81}, "method": "Learned potentials made this structure. NEP89 quenched the two films, and PET-MAD relaxed them, and then, with every mass set to 25 u, melted the middle of the stack at 5000 K, held it at 3200 K for 4.5 ps, cooled it to 1400 K in 9 ps and then to 100 K, and relaxed it. r²SCAN at 500 eV (PAW, Γ point, dipole correction) then relaxed it for up to 12 steps, towards 0.12 eV/Å. Atoms tagged 0 stayed where the potentials put them, and those tagged 2 moved as one body. The undoped stacks' and crystalline oxides' values were calculated beforehand in the DFT code, with the same PAW files. A threshold shift is the vacuum step of a blank, which is the same stack with a layer of HfO₂, less this stack's.", "check_against_measurements": "This method missed its check: for six elements, differences between mean shifts were 0.32 V off, where 0.25 was allowed and predicting no change gives 0.44. That supports a large change's direction, and not its size. The other quantities are unchecked. No measured shift was compared for Pb. Measured with Sc alone, in other stacks: −0.05 V for a whole film of its oxide, with fixed charge taken out (Adachi et al., ECS Transactions 11(4), 157, 2007).", "limits": "There is no silicon channel, gate metal or fixed charge, and the layer was put at the interface by hand. The potentials have no explicit long-range electrostatics. PET-MAD's energies favour large dipoles more than r²SCAN's do, so it probably exaggerates differences between layers. The slab's free faces can set its gap. The melt's height is fixed by an assumed volume for each oxide, which the added thickness mostly repeats.", "note": "This is one small glass. Its step scatters from glass to glass by 0.6 to 1.2 V, depending on the layer, so only the mean of many is a prediction. A state's shares are as the DFT code divides it among the atoms, and another division would give other shares.", "zero_of_the_shifts": "The blank only adds HfO₂ to HfO₂, which should shift nothing, yet its vacuum step lies 0.26 ± 0.05 V from that of the stack with no layer, for an unknown cause. So the zero of these shifts is unsure by about that much, and those from the blank were mostly more negative than the measured ones.", "threshold_shift_of_all_cells_V": {"mean": -0.781, "standard_error": 0.069, "cells": 127, "mean_from_the_stack_with_no_layer": -0.507}, "r2SCAN": {"vacuum_step_hafnia_less_silica_eV": -0.031, "slab_gap_eV": 3.446, "highest_filled_state_shares": {"O": 0.7, "Si": 0.02, "Hf": 0.02, "Pb": 0.25, "Sc": 0.0}, "lowest_empty_state_shares": {"O": 0.41, "Si": 0.06, "Hf": 0.01, "Pb": 0.53, "Sc": 0.01}, "threshold_shift_V": -1.387, "largest_force_left_eV_per_angstrom": 0.103, "dopants": {"Pb": {"effective_coordination_number": 3.55, "oxygen_bond_angstrom": 2.366, "share_of_its_oxygens_on_Si": 0.62, "share_of_its_oxygens_on_Hf": 0.52}, "Sc": {"effective_coordination_number": 4.97, "oxygen_bond_angstrom": 2.088, "share_of_its_oxygens_on_Si": 0.55, "share_of_its_oxygens_on_Hf": 0.64}}, "Si_O_Si_bridges": 40, "oxygens_on_one_Si": 17, "O_O_bonds": 0}, "structure_from_the_learned_potentials": {"cell_angstrom": [10.5, 10.5, 30.0], "elements": "O O O O O O Si O O O O O Si Si O O Si O O Si O O Si Si O O O Si O Si Si O O O O O Si O O O Si O O Si Si Si O Si Si Si Si Si O O Si Si O O O O O Si O O Si O O O O O O O Hf O Hf Hf O Hf Hf Hf O Hf O O O O O O O Hf Hf O Hf Hf O O O O Hf O O O Hf O O O O Hf O O O O O Hf O O O Hf Hf Hf O Hf O O O Hf Hf O O O O O O O O O O Hf Hf O O O Hf O O Pb O Pb O O Sc Pb O O Pb Pb O O O Pb Sc", "tags": "11011101000011110100001111110101011001101010001011111001111110011000000121112121222212212121211121221121211211122111211112222122112212222121112211111111111111111", "positions_angstrom": [[6.8, 4.066, 11.175], [7.771, 7.784, 15.519], [5.738, 10.232, 6.586], [3.568, 5.894, 13.625], [4.12, 1.047, 11.16], [5.26, 3.352, 9.555], [6.43, 6.566, 7.815], [3.618, 7.87, 11.999], [1.25, 0.537, 7.699], [0.655, 1.933, 5.579], [3.642, 8.702, 7.025], [6.142, 5.999, 9.336], [3.216, 4.935, 12.332], [5.561, 4.822, 10.286], [10.038, 1.334, 9.362], [5.048, 8.012, 14.34], [0.728, 7.141, 8.216], [2.16, 1.758, 9.81], [9.621, 7.134, 5.669], [8.644, 1.46, 8.554], [10.139, 5.967, 7.973], [3.02, 0.403, 5.906], [3.944, 8.474, 10.559], [9.556, 10.488, 13.336], [5.418, 9.903, 16.527], [5.369, 9.32, 10.776], [5.568, 0.041, 13.227], [0.76, 8.09, 13.884], [0.461, 9.756, 5.474], [3.746, 7.507, 13.591], [0.999, 1.764, 8.736], [4.358, 5.31, 11.185], [2.16, 6.698, 7.563], [0.863, 7.201, 9.841], [2.342, 8.098, 14.254], [4.944, 6.432, 7.1], [1.363, 0.512, 6.083], [7.783, 2.587, 9.291], [5.939, 2.2, 16.806], [7.773, 0.113, 8.328], [3.269, 0.582, 9.877], [8.379, 9.39, 6.157], [8.605, 3.265, 16.15], [7.14, 9.61, 7.214], [4.124, 10.233, 6.964], [3.674, 7.267, 7.735], [6.602, 1.249, 11.086], [10.28, 2.947, 6.564], [0.569, 6.415, 11.266], [6.456, 0.664, 17.075], [8.977, 6.695, 15.547], [5.432, 0.236, 11.672], [8.519, 5.395, 14.596], [0.056, 8.493, 7.62], [9.87, 8.713, 6.167], [6.554, 2.652, 10.297], [9.481, 1.322, 14.204], [0.499, 7.696, 12.327], [3.293, 3.45, 12.831], [9.628, 5.74, 11.326], [9.898, 0.119, 11.771], [9.252, 5.818, 6.617], [8.962, 2.128, 7.102], [0.34, 9.655, 14.061], [7.587, 4.201, 15.327], [9.746, 4.379, 5.973], [3.961, 7.389, 9.33], [6.796, 8.162, 7.878], [7.65, 5.815, 7.022], [4.055, 0.388, 8.457], [0.745, 3.134, 7.879], [2.772, 9.565, 10.2], [5.175, 6.722, 22.996], [10.064, 10.073, 17.024], [1.133, 0.626, 18.006], [9.304, 1.437, 16.238], [5.174, 2.838, 24.469], [5.527, 3.873, 17.861], [3.425, 4.134, 24.099], [8.973, 9.423, 18.545], [1.675, 2.838, 24.472], [6.926, 9.385, 24.097], [10.425, 0.355, 22.711], [6.925, 2.884, 22.515], [0.088, 10.208, 19.614], [5.178, 8.09, 24.467], [5.175, 0.03, 24.521], [3.896, 3.948, 16.688], [3.423, 2.883, 22.514], [0.771, 8.534, 20.498], [3.425, 9.384, 24.097], [4.183, 3.956, 19.517], [6.923, 4.134, 24.099], [10.243, 2.992, 20.202], [3.014, 1.104, 18.816], [10.208, 7.711, 19.109], [3.425, 0.356, 22.707], [5.627, 0.515, 18.607], [8.673, 6.72, 22.997], [10.428, 8.134, 22.511], [10.304, 2.1, 18.397], [8.752, 1.662, 20.881], [10.425, 9.382, 24.098], [1.556, 2.09, 20.827], [3.426, 5.606, 22.71], [5.037, 8.414, 19.252], [5.118, 1.374, 20.957], [1.675, 6.72, 22.995], [7.488, 0.415, 15.728], [7.694, 7.886, 18.377], [7.909, 0.722, 18.058], [8.676, 8.089, 24.468], [8.675, 0.031, 24.526], [6.975, 1.117, 20.084], [2.554, 8.94, 19.615], [8.716, 4.328, 20.416], [10.426, 2.882, 22.517], [6.815, 7.834, 20.234], [9.138, 5.88, 19.021], [3.484, 2.37, 20.345], [6.809, 5.536, 18.931], [5.176, 1.471, 22.997], [3.426, 8.133, 22.512], [1.675, 5.28, 24.522], [5.175, 5.28, 24.524], [3.546, 7.109, 19.977], [1.675, 1.47, 22.999], [8.676, 2.839, 24.472], [6.52, 4.898, 16.326], [0.31, 4.726, 19.169], [8.671, 5.28, 24.525], [6.924, 5.606, 22.709], [1.743, 6.794, 20.898], [6.929, 8.134, 22.512], [1.675, 8.088, 24.466], [6.928, 0.358, 22.709], [1.676, 0.029, 24.524], [4.021, 9.878, 18.227], [10.424, 4.134, 24.101], [3.325, 6.39, 18.246], [5.302, 6.502, 20.933], [7.696, 9.659, 20.231], [8.677, 1.471, 23.0], [10.423, 5.606, 22.711], [8.447, 6.81, 20.847], [5.943, 7.119, 16.88], [0.937, 1.574, 16.18], [2.303, 0.385, 14.889], [6.85, 3.541, 14.053], [8.268, 9.449, 13.308], [6.809, 4.517, 20.655], [8.794, 8.899, 11.075], [10.39, 7.184, 14.876], [6.64, 2.956, 19.38], [1.963, 5.011, 17.182], [8.852, 3.977, 12.511], [2.505, 9.92, 16.897], [9.269, 6.085, 17.003], [1.784, 5.43, 11.685], [4.681, 2.851, 14.597], [6.591, 9.41, 14.597]]}, "structure_after_r2SCAN": {"cell_angstrom": [10.5, 10.5, 30.0], "elements": "O O O O O O Si O O O O O Si Si O O Si O O Si O O Si Si O O O Si O Si Si O O O O O Si O O O Si O O Si Si Si O Si Si Si Si Si O O Si Si O O O O O Si O O Si O O O O O O O Hf O Hf Hf O Hf Hf Hf O Hf O O O O O O O Hf Hf O Hf Hf O O O O Hf O O O Hf O O O O Hf O O O O O Hf O O O Hf Hf Hf O Hf O O O Hf Hf O O O O O O O O O O Hf Hf O O O Hf O O Pb O Pb O O Sc Pb O O Pb Pb O O O Pb Sc", "tags": "11011101000011110100001111110101011001101010001011111001111110011000000121112121222212212121211121221121211211122111211112222122112212222121112211111111111111111", "positions_angstrom": [[6.795, 4.065, 11.161], [7.797, 7.757, 15.374], [5.738, 10.232, 6.586], [3.58, 5.868, 13.583], [4.141, 1.054, 11.138], [5.284, 3.347, 9.512], [6.43, 6.566, 7.815], [3.628, 7.86, 11.974], [1.25, 0.537, 7.699], [0.655, 1.933, 5.579], [3.642, 8.702, 7.025], [6.142, 5.999, 9.336], [3.202, 4.907, 12.305], [5.561, 4.807, 10.273], [10.04, 1.316, 9.353], [5.092, 7.972, 14.264], [0.728, 7.141, 8.216], [2.163, 1.764, 9.801], [9.621, 7.134, 5.669], [8.644, 1.46, 8.554], [10.139, 5.967, 7.973], [3.02, 0.403, 5.906], [3.943, 8.483, 10.548], [9.618, 10.517, 13.326], [5.408, 9.867, 16.391], [5.368, 9.325, 10.723], [5.598, 0.033, 13.172], [0.791, 8.075, 13.871], [0.461, 9.756, 5.474], [3.765, 7.48, 13.559], [0.999, 1.764, 8.736], [4.344, 5.277, 11.154], [2.16, 6.698, 7.563], [0.861, 7.217, 9.832], [2.371, 8.071, 14.232], [4.944, 6.432, 7.1], [1.363, 0.512, 6.083], [7.814, 2.611, 9.281], [5.91, 2.147, 16.71], [7.773, 0.113, 8.328], [3.268, 0.584, 9.877], [8.379, 9.39, 6.157], [8.568, 3.265, 16.132], [7.14, 9.61, 7.214], [4.124, 10.233, 6.964], [3.674, 7.267, 7.735], [6.62, 1.239, 11.024], [10.28, 2.947, 6.564], [0.573, 6.416, 11.255], [6.434, 0.612, 16.978], [8.981, 6.653, 15.441], [5.456, 0.23, 11.624], [8.529, 5.347, 14.502], [0.056, 8.493, 7.62], [9.87, 8.713, 6.167], [6.572, 2.662, 10.274], [9.535, 1.345, 14.191], [0.527, 7.71, 12.302], [3.234, 3.42, 12.794], [9.636, 5.744, 11.309], [10.058, 0.166, 11.784], [9.252, 5.818, 6.617], [8.962, 2.128, 7.102], [0.345, 9.628, 14.08], [7.583, 4.155, 15.226], [9.746, 4.379, 5.973], [3.961, 7.389, 9.33], [6.796, 8.162, 7.878], [7.65, 5.815, 7.022], [4.055, 0.388, 8.457], [0.745, 3.134, 7.879], [2.764, 9.572, 10.2], [5.083, 6.655, 22.868], [10.03, 10.035, 16.956], [1.112, 0.56, 17.949], [9.294, 1.44, 16.245], [5.082, 2.771, 24.342], [5.474, 3.84, 17.749], [3.332, 4.067, 23.972], [8.928, 9.381, 18.475], [1.583, 2.772, 24.344], [6.834, 9.318, 23.969], [10.333, 0.289, 22.583], [6.832, 2.818, 22.387], [0.054, 10.148, 19.533], [5.085, 8.024, 24.339], [5.082, -0.036, 24.394], [3.849, 3.866, 16.541], [3.33, 2.817, 22.387], [0.746, 8.482, 20.404], [3.333, 9.318, 23.969], [4.062, 3.93, 19.373], [6.83, 4.068, 23.971], [10.166, 2.933, 20.087], [3.002, 1.029, 18.725], [10.114, 7.66, 19.076], [3.333, 0.29, 22.58], [5.602, 0.422, 18.5], [8.58, 6.654, 22.869], [10.336, 8.068, 22.383], [10.229, 2.023, 18.29], [8.677, 1.606, 20.754], [10.333, 9.315, 23.97], [1.475, 2.029, 20.681], [3.334, 5.54, 22.582], [4.972, 8.311, 19.091], [5.013, 1.305, 20.832], [1.582, 6.654, 22.867], [7.504, 0.384, 15.657], [7.647, 7.836, 18.286], [7.872, 0.694, 17.985], [8.583, 8.023, 24.34], [8.582, -0.036, 24.398], [6.886, 1.081, 19.995], [2.508, 8.852, 19.459], [8.624, 4.251, 20.253], [10.333, 2.815, 22.389], [6.724, 7.828, 20.125], [9.087, 5.817, 18.906], [3.407, 2.342, 20.231], [6.696, 5.431, 18.724], [5.084, 1.404, 22.869], [3.334, 8.067, 22.385], [1.582, 5.213, 24.394], [5.082, 5.214, 24.396], [3.473, 6.994, 19.79], [1.582, 1.404, 22.871], [8.584, 2.773, 24.344], [6.42, 4.831, 16.126], [0.246, 4.665, 19.042], [8.579, 5.214, 24.398], [6.831, 5.54, 22.582], [1.689, 6.724, 20.762], [6.836, 8.068, 22.384], [1.582, 8.022, 24.338], [6.835, 0.292, 22.581], [1.583, -0.037, 24.397], [3.986, 9.811, 18.096], [10.332, 4.068, 23.973], [3.246, 6.327, 18.04], [5.226, 6.428, 20.794], [7.627, 9.618, 20.135], [8.584, 1.405, 22.872], [10.33, 5.54, 22.584], [8.276, 6.681, 20.712], [5.926, 7.072, 16.737], [0.931, 1.573, 16.156], [2.269, 0.447, 14.812], [6.944, 3.442, 13.927], [8.315, 9.506, 13.208], [6.729, 4.53, 20.531], [8.964, 8.969, 11.035], [10.422, 7.122, 14.817], [6.502, 2.912, 19.304], [1.909, 4.893, 17.01], [8.92, 3.916, 12.482], [2.469, 9.896, 16.778], [9.224, 6.045, 16.901], [1.786, 5.427, 11.648], [4.725, 2.795, 14.515], [6.632, 9.391, 14.52]]}, "run_times": ["melt and quench of 2 cells with the learned potential PET-MAD, 64 runs (161 atoms): 2,574 to 8,389 s each on 4 vCPUs (AMD EPYC, Intel Xeon).", "r²SCAN relaxation, 128 runs (161 atoms): 114 to 1,259 s each on 16 vCPUs (AMD EPYC, Intel Xeon).", "HSE06 single point, 4 runs (161 atoms): 429 to 962 s each on 16 vCPUs (AMD EPYC, Intel Xeon)."]}